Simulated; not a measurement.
{"formula": "CuInSe2", "space_group": "I-42d", "property": "relaxed structure and ground state", "method": {"name": "PBEsol", "program": "dft", "in_general": "The crystal is relaxed with density functional theory in a plane-wave PAW code, using PBEsol, a GGA functional, with spin. DFT starts from a learned potential's guess (PET-MAD or PET-OMat) where that lies near the starting structure, and from the starting structure too where the guess goes far. A few collinear magnetic orders are tried wherever a moment survives, and the relaxation keeps the starting symmetry unless such an order lowers it. All this is at 0 K, for perfectly ordered crystals, without zero-point energy, spin–orbit coupling, a Hubbard U or long-range dispersion forces."}, "structure": {"cell": {"a": 5.763, "c": 11.596}, "sites": [["Cu", "4a", 0, 0, 0], ["In", "4b", 0, 0, 0.5], ["Se", "8d", 0.216, 0.25, 0.125]], "relaxed_in": "PBEsol", "starting_structure": "a measured one from the Crystallography Open Database", "before_relaxation": {"space_group": "I-42d", "cell": {"a": 5.784, "c": 11.621}, "sites": [["Cu", "4a", 0, 0, 0], ["In", "4b", 0, 0, 0.5], ["Se", "8d", 0.2274, 0.25, 0.125]]}}, "values": {"volume_Å3_per_atom": 24.07, "density_g_per_cm3": 5.8, "formation_energy_eV_per_atom": -0.407, "band_gap_eV": 0.0, "magnetic_order": "none"}, "measured": ["Measured at 293 K: a = 5.784 Å and c = 11.621 Å (Souilah et al., Journal of Solid State Chemistry, 2010; COD 1563481). The relaxed volume is 0.9% smaller. In the measured cell, the relaxed fractional coordinates put every atom within 0.07 Å of its measured place."], "notes_on_the_results": {"notes": ["Relaxed CuInSe₂: space group I-42d, 8 atoms in the primitive cell, 24.07 Å³ per atom, 5.80 g/cm³", "Neighbours: Cu has 4 Se at 2.39 Å [CuSe₄ tetrahedron, angles 105 to 112°]. In has 4 Se at 2.62 Å [InSe₄ tetrahedron]. Se has 2 Cu at 2.39 Å and 2 In at 2.62 Å.", "Formation energy: −0.407 eV per atom, from fcc Cu (space group Fm-3m), tetragonal In (space group I4/mmm) and trigonal Se (space group P3_121).", "Magnetism: no moments. No lower state came from starting with parallel spins.", "Band gap (PBEsol): none, or under 0.05 eV, as the valence and conduction bands touch or nearly do. The density of states at the Fermi level, averaged over about 0.1 eV, is under 0.02 per eV per atom."]}, "run_times": {"this_calculation": ["PBEsol single point, 5 runs (8 atoms): from 11 s (75 k-points, spin-polarised) to 74 s (200 k-points, spin-polarised, light settings) on 4 vCPUs (Intel Xeon), summing to 2.1 min.", "PBEsol relaxation (8 atoms, 200 k-points, 5 steps): 37 s on 4 vCPUs (Intel Xeon).", "PBEsol single point with band energies, 2 runs (8 atoms, 245 k-points): 9 s (bands at 3 k-points) and 26 s (bands at 105 k-points) on 4 vCPUs (Intel Xeon).", "PBEsol single point with band energies (8 atoms, 245 k-points, bands at 336 k-points): 22 s on 16 vCPUs (Intel Xeon).", "Together these used 19 vCPU-minutes."]}}